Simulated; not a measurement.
{"formula": "Ag2CdSiTe3Se", "space_group": "Cm", "property": "spin–orbit splittings at the band edges", "method": {"name": "r²SCAN with spin–orbit coupling", "program": "dft", "known_error": "In our tests on 11 semiconductors with no atom heavier than tellurium, r²SCAN's split-off energies were typically 5% under the measured ones (in Carrier and Wei, arXiv:cond-mat/0403409), while its gaps are usually too narrow, and its spin splittings have had only one test against measurement (Sakano et al., arXiv:1205.3005)."}, "notes": ["The bands, and so the gap, were made self-consistent with spin–orbit coupling, with no atom moved.", "Coordinates of k are in the reciprocal axes of the conventional cell.", "The remaining notes are on the crystal's structure and ground state.", "r²SCAN+rVV10 puts Cu's and Ag's filled d levels too high, so such a compound's gap is typically 0.6 to 1.1 eV too narrow, and can close.", "With spin–orbit coupling a gap in r²SCAN+rVV10 is usually too narrow, so it needn't be nearer the real one than the gap without."], "caution": "Some of these results are doubtful; see the notes after them.", "values": {"r²SCAN_gap_without_the_coupling_eV": 0.71, "r²SCAN_gap_with_the_coupling_eV": 0.59, "valence_top_at": "near k = (0, 0.04, 0)", "conduction_bottom_at": "near k = (0, 0, 0.01)", "valence_spin_splitting_meV": 40, "valence_spin_splitting_coefficient_α_eV_Å": 0.76, "conduction_spin_splitting_meV": 8, "conduction_spin_splitting_coefficient_α_eV_Å": 0.57}, "structure": {"cell": {"a": 8.649, "b": 8.768, "c": 7.509, "beta": 124.24}, "sites": [["Ag", "4b", 0, 0.2339, 0], ["Cd", "2a", 0.508, 0, 0.4807], ["Si", "2a", 0.0165, 0, 0.4788], ["Te", "2a", 0.6615, 0, 0.2288], ["Te", "4b", 0.1205, 0.2275, 0.7269], ["Se", "2a", 0.1258, 0, 0.262]], "relaxed_in": "r²SCAN+rVV10", "starting_structure": "a calculated one from the Open Quantum Materials Database"}, "ground_state": {"method": "r²SCAN+rVV10", "program": "dft", "energy_above_hull_meV_per_atom": 41, "magnetic_order": "none"}, "notes_on_the_results": {"notes": ["r²SCAN's gap with the coupling, 0.59 eV, is well under HSE06's with spin–orbit coupling, 0.99, which can make the spin splittings many times too large.", "Without the coupling, neither edge is a threefold level that lies clear of the other bands, so no split-off energy is given.", "Spins at the valence edge: the band's two branches lie 40 meV apart. The edge lies 0.030 Å⁻¹ from Γ, where time reversal makes them meet, and 8.9 meV higher than the band there. Near Γ they part by 2αk, with a linear coefficient α of 0.76 eV Å along [0 1 0], 0.33 roughly along [2 0 3], and next to nothing at right angles to both. The spins keep mostly to one axis, along [1 0 3]. Their component along it makes up 94% of their squared length, with each direction of k weighted by its splitting squared. By the same measure, Rashba's pattern makes up 70%. But the spin–orbit field that splits the branches keeps less to one axis than the spins do, since they follow it more fully along some axes than along others. The field's share, which is the largest α² over the sum of α² along α's three principal axes, is 84%, and counts as the overall share.", "Spins at the conduction edge: the band's two branches lie 7.8 meV apart. The edge lies 0.007 Å⁻¹ from Γ, where time reversal makes them meet, and 2.0 meV lower than the band there. Near Γ they part by 2αk, with a linear coefficient α of 0.57 eV Å roughly across [1 0 −1] and next to nothing along it. The spins circle round the point at right angles to k, in Rashba's pattern. Their component along any one axis makes up at most 50% of their squared length, with each direction of k weighted by its splitting squared. By the same measure, Rashba's pattern makes up 100%."]}, "run_times": {"this_property": ["r²SCAN single point, 2 runs (8 atoms): 8 s (36 k-points) and 24 s (180 k-points) on 4 vCPUs (AMD EPYC).", "r²SCAN single point with band energies (8 atoms, 100 k-points, bands at 178 k-points): 10 s on 16 vCPUs (AMD EPYC).", "r²SCAN single point with band energies, 2 runs (8 atoms, 100 k-points): 17 s (bands at 15 k-points) and 18 s (bands at 29 k-points) on 4 vCPUs (AMD EPYC).", "r²SCAN+SOC single point with band energies (8 atoms, 75 k-points, with a search for the band edges over many further k-points): 53 s on 16 vCPUs (AMD EPYC).", "Together these used 21 vCPU-minutes."]}}